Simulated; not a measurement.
{"formula": "ErPdSb", "space_group": "F-43m", "property": "relaxed structure and ground state", "method": {"name": "r²SCAN+D4", "program": "our DFT code", "in_general": "The crystal is relaxed with density functional theory in our DFT code, a plane-wave PAW code, using r²SCAN+D4, with spin. That is r²SCAN, a meta-GGA functional, with the D4 correction for dispersion forces. DFT starts from a learned potential's guess (PET-MAD or PET-OMat) where that lies near the starting structure, and from the starting structure too where the guess goes far. A few collinear magnetic orders are tried wherever a moment survives, and the relaxation keeps the starting symmetry unless such an order lowers it. All this is at 0 K, for perfectly ordered crystals, without zero-point energy, spin–orbit coupling or a Hubbard U. D4 adds an attraction between pairs of atoms, whose strength goes by their elements, their numbers of neighbours and their estimated charges, and a term for triples. For many elements the pairs' strength can change abruptly with the number of neighbours, which put steps of up to 40 meV per atom in the energies of their measured crystals as we scaled the cells. Such steps turned up with Be, Na, Mg, K, Ca, Cr, Mn, Fe, Co, Ni, Rb, Sr, Tc, Ru, Pd, In, Sn, Cs, Ba, Eu, Re, Os, Tl and Pb, though seldom with some of them. Smaller ones, of up to about 7 meV per atom, also turned up with some of the other elements, most often Mo and W.", "caveats": ["Holding 4f in the core leaves false steps in formation energy. Beyond La's own error against measurement, our sesquioxides in plain r²SCAN are bound too weakly by 0.4 eV for each Pr, 0.25 for Nd and 0.1 for Sm, and too strongly by up to 0.1 for Tb to Er and 0.2 for Tm.", "The steps are smaller in alloys. The energy above competing phases mostly cancels these steps. A frozen 4f shell overstates the lanthanides' contraction. In our r²SCAN tests against measured cells, insulators' volumes were typically 2% too large with Pr or Nd and 1 to 2% too small with Dy to Tm, against 0.5% too large with Y, La or Lu.", "Our PAW files hold the 4f electrons of Er in the core, as those of a trivalent ion, so its 4f moments and levels are left out unless a method treats that shell by name."]}, "notes": ["Er is calculated as trivalent, with its 4f electrons held in the core, so their moment and levels are left out. Its PAW file is pslibrary's, regenerated by Quantum ESPRESSO 7.5's atomic code with an added f projector that was set by agreement with VASP.", "Holding 4f in the core leaves false steps in formation energy. Beyond La's own error against measurement, our sesquioxides in plain r²SCAN are bound too weakly by 0.4 eV for each Pr, 0.25 for Nd and 0.1 for Sm, and too strongly by up to 0.1 for Tb to Er and 0.2 for Tm. Gd's and Lu's, with 4f in the valence, are 0.15 and 0.2 too weak on that scale. The steps are smaller in alloys. The energy above competing phases mostly cancels these steps. A frozen 4f shell overstates the lanthanides' contraction. In our r²SCAN tests against measured cells, insulators' volumes were typically 2% too large with Pr or Nd and 1 to 2% too small with Dy to Tm, against 0.5% too large with Y, La or Lu.", "The dispersion term of r²SCAN+D4 can change abruptly with an atom's number of neighbours. As we scaled measured crystals' cells, this put steps of up to 23 meV per atom in the energies of some with Pd. We didn't check this crystal or its elements' references for such a step. One could make its cell and energy wrong."], "values": {"volume_Å3_per_atom": 22.88, "density_g_per_cm3": 9.57, "band_gap_eV": 0.28, "least_direct_gap_eV": 1.11, "magnetic_order_without_4f_moments": "none"}, "structure": {"cell": {"a": 6.499}, "sites": [["Er", "4a", 0, 0, 0], ["Pd", "4c", 0.25, 0.25, 0.25], ["Sb", "4b", 0.5, 0.5, 0.5]], "relaxed_in": "r²SCAN+D4", "starting_structure": "a calculated one from the Materials Project", "before_relaxation": {"space_group": "F-43m", "cell": {"a": 6.524}, "sites": [["Er", "4a", 0, 0, 0], ["Pd", "4c", 0.25, 0.25, 0.25], ["Sb", "4b", 0.5, 0.5, 0.5]]}}, "notes_on_the_results": {"notes": ["Relaxed ErPdSb: space group F-43m, 3 atoms in the primitive cell, 22.88 Å³ per atom, 9.57 g/cm³", "Neighbours: Er has 4 Pd at 2.81 Å and 6 Sb at 3.25 Å. Pd has 4 Er at 2.81 Å and 4 Sb at 2.81 Å. Sb has 4 Pd at 2.81 Å and 6 Er at 3.25 Å.", "Formation energy: −1.257 eV per atom, from hcp Er (space group P6_3/mmc), fcc Pd (space group Fm-3m, ferromagnetic in r²SCAN+D4, unlike the real metal; the moments lower it by about 10 meV per atom) and rhombohedral Sb (space group R-3m).", "Magnetism: no moments survive from a start with parallel spins. Er's 4f moment is left out, since its 4f electrons are held in the core.", "Band gap (r²SCAN+D4): 0.28 eV, indirect, from Γ to X. The least direct gap is 1.11 eV, at a point near k = (0.09, 0.04, 0). Here k is in the reciprocal axes of the conventional cell."]}, "run_times": {"this_calculation": ["Our DFT code, r²SCAN+D4 single point, 4 runs (3 atoms): from 4 s (6×6×6 k-mesh, light settings) to 6 s (6×6×6 k-mesh, spin-polarised, light settings) on 4 vCPUs (Intel Xeon), summing to 22 s.", "Our DFT code, r²SCAN+D4 relaxation (3 atoms, 7×7×7 k-mesh, 4 steps): 8 s on 4 vCPUs (Intel Xeon).", "Our DFT code, r²SCAN+D4 single point with band energies, 6 runs (3 atoms, 7×7×7 k-mesh): from 6 s (bands at 11 k-points) to 9 s (bands at 72 k-points) on 4 vCPUs (Intel Xeon), summing to 44 s.", "Together these used 4.9 vCPU-minutes."]}}